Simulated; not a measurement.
{"formula": "MgAu5Te", "space_group": "P4/mmm", "property": "orbital make-up of the electronic states", "method": {"name": "r²SCAN, with Löwdin's projections of the states", "program": "our DFT code", "known_error": "In our tests on 61 crystals, our DFT code and VASP agreed within 0.05 eV on a centre and 1 point on a share nine times in ten, but another choice of orbitals often changes a share by 10 to 60% of itself, and typically moves a centre by 0.1 eV, or by 0.3 for an early metal's d and 0.7 for a metal's p."}, "notes": ["Our DFT code projects the states on free atoms' orbitals, made orthogonal by Löwdin's method, and our own script averages over energy, so counts and shares are approximate.", "A shell's centre is the mean energy of the middle 80% of its filled states, over all its element's atoms, and its marks are the means around their 10% and 90% points. Its count includes its share of the bonds, so a formally empty shell has one too.", "Energies are from the Fermi level, and states are counted down to −12 eV, or −17 for Te 5s and Te 5p. A shell may have gaps between its marks, so its centre is a mean and needn't be a level. Weight in a distant band can pull a mark far out, and the centre too.", "Densities of states are of both spins, and are converged to about 5%, except beside narrow peaks and in dips. Those at the Fermi level are averaged over about 0.1 eV, so beside a steep edge they take in its tail.", "These states are calculated without spin–orbit coupling, which would split Au 5d and Te 5p."], "caution": "Some of these results are doubtful; see the notes after them.", "values": {"filled_shells": {"Au 5d": {"electrons_per_atom": 9.7, "centre_eV": -4.53, "lower_mark_eV": -6.2, "upper_mark_eV": -2.8}, "Te 5s": {"electrons_per_atom": 1.9, "centre_eV": -11.55, "lower_mark_eV": -12.5, "upper_mark_eV": -4.3}, "Te 5p": {"electrons_per_atom": 4.4, "centre_eV": -3.43, "lower_mark_eV": -6.7, "upper_mark_eV": -0.5}}, "states_at_the_fermi_level_per_eV_per_atom": 0.38, "mean_states_per_eV_per_atom_in_ranges_from_the_fermi_level": {"−1.5 to 0 eV": 0.39, "−0.3 to 0 eV": 0.39, "0 to 0.3 eV": 0.33, "0 to 1.5 eV": 0.27}, "shares_at_the_fermi_level_percent": {"Te 5p": 36, "Au 5d": 21, "the rest": 42}, "states_at_the_fermi_level_per_eV_per_atom_of_its_element": {"Au 5d": 0.11, "Te 5s": 0.012, "Te 5p": 0.97}}, "structure": {"cell": {"a": 4.088, "c": 8.377}, "sites": [["Mg", "1a", 0, 0, 0], ["Au", "1c", 0.5, 0.5, 0], ["Au", "4i", 0, 0.5, 0.243], ["Te", "1d", 0.5, 0.5, 0.5]], "relaxed_in": "r²SCAN", "starting_structure": "a calculated one from the Alexandria database"}, "ground_state": {"method": "r²SCAN", "program": "our DFT code", "energy_above_hull_meV_per_atom": 130, "magnetic_order": "none"}, "notes_on_the_results": {"notes": ["Within 1.5 eV of the Fermi level the density of states, per eV and atom and averaged over about 0.1 eV, is highest (0.46) at −0.95 eV. Within 1.5 eV of the Fermi level it is lowest (0.22) at +0.40 eV.", "The rest of the states lies in shells that aren't named, such as most elements' outer s, or in no orbital, as between the atoms. At the Fermi level it is so large that the named shells are a poor description. Most metals' empty p shells aren't projected on, so their neighbours' counts and shares take in part of that weight."]}, "run_times": {"this_property": ["Our DFT code, r²SCAN single point with density of states (7 atoms, 405 k-points, 2,048-point k-mesh for the density of states): 27 s on 4 vCPUs (AMD EPYC)."]}}